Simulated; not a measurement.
{"formula": "BeO", "space_group": "P6_3mc", "property": "sound speeds, the Debye temperature, and rough estimates of the thermal conductivity", "method": {"name": "Christoffel's equation for sound, starting from the crystal as relaxed in r²SCAN", "program": "dft", "run_in": "r²SCAN", "by_quantity": ["Debye temperature, longitudinal speed of sound, transverse speed of sound: r²SCAN, from the elastic constants"], "in_general": "The elastic constants, from strained cells in the ground state's own method, give the speeds and the Debye temperature. Cahill's model gives the conductivity of a glass, and Slack's formula a rough one for the crystal, with no scattering calculated and the anharmonicity guessed from Poisson's ratio. In our test on 51 measured crystals, with r²SCAN's elastic constants, Slack's was typically off by a factor of 2.6, either way. The ground state's own program gives the stresses. Our own scripts fit the elastic constants to them, and apply the published formulas."}, "values": {"longitudinal_sound_speed_of_a_polycrystal_in_km/s": 12.16, "shear_sound_speed_of_a_polycrystal_in_km/s": 7.42, "Debye_mean_of_the_sound_speeds_in_km/s": 8.18, "highest_sound_speed_in_any_direction_in_km/s": 12.86, "lowest_sound_speed_in_any_direction_in_km/s": 7.0, "acoustic_impedance_of_a_polycrystal_in_MRayl": 36.9, "Debye_temperature_from_the_elastic_constants_in_K": 1283, "least_lattice_thermal_conductivity_at_300_K_by_Cahill's_model_in_W/(m_K)": 1.95, "lattice_thermal_conductivity_at_300_K_by_Slack's_formula_in_W/(m_K)": 129.6}, "structure": {"cell": {"a": 2.69, "c": 4.37}, "sites": [["Be", "2b", "1/3", "2/3", 0], ["O", "2b", "1/3", "2/3", 0.3777]], "relaxed_in": "r²SCAN", "starting_structure": "a measured one from the Crystallography Open Database"}, "notes_on_the_results": {"notes": ["Sound, from the elastic constants by the DFT code's r²SCAN: in a polycrystal 12.16 km/s lengthwise and 7.42 in shear, from a bulk modulus of 225 GPa, a shear modulus of 167 GPa and a density of 3.03 g/cm³. Its acoustic impedance is 36.9 MRayl.", "The three waves' speeds in km/s are 12.35, 7.45 and 7.00 along a; 12.86, 7.00 and 7.00 along c. Over all directions they range from 7.00 to 12.86.", "Debye temperature: 1283 K, from a mean speed of 8.18 km/s, which is over the single crystal's directions and weights the slowest waves most.", "Cahill's model gives 1.95 W/(m K) at 300 K for the conductivity that its lattice would have as a glass, which is roughly the least that it could have.", "Slack's formula gives 130 W/(m K) at 300 K, for 4 atoms in the primitive cell and a Grüneisen parameter of 1.30, which is only guessed from Poisson's ratio, 0.20. No scattering of phonons was calculated."]}, "run_times": {"this_calculation": ["r²SCAN relaxation in a fixed cell for the elastic constants, 4 runs (4 atoms, 847 k-points): from 3 s (3 steps) to 11 s (4 steps) on 4 vCPUs (Intel Xeon), summing to 29 s."]}}